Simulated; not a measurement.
{"formula": "Rb2ThI4Cl2", "space_group": "C2/m", "property": "band gap", "method": {"name": "HSE06, without phonons or spin–orbit coupling, but for the values that name the coupling", "program": "our DFT code"}, "notes": ["The change that spin–orbit coupling makes to the gap is from HSE06 made self-consistent with it.", "Coordinates of k are in the reciprocal axes of the conventional cell."], "values": {"band_gap_eV": 4.06, "gap_type": "indirect", "valence_top_at": "zone-boundary point k = (0, 0, 0.5)", "conduction_bottom_at": "Γ", "least_direct_gap_eV": 4.11, "least_direct_gap_at": "Γ", "band_gap_with_spin_orbit_eV": 3.93, "least_direct_gap_with_spin_orbit_eV": 4.01}, "structure": {"cell": {"a": 13.223, "b": 8.474, "c": 6.537, "beta": 98.54}, "sites": [["Rb", "4i", 0.3425, 0, 0.7091], ["Th", "2a", 0, 0, 0], ["I", "8j", 0.1077, 0.2618, 0.7848], ["Cl", "4i", 0.1537, 0, 0.3069]], "relaxed_in": "r²SCAN+rVV10", "starting_structure": "a calculated one from the Alexandria database"}, "ground_state": {"method": "r²SCAN+rVV10", "program": "our DFT code", "energy_above_hull_meV_per_atom": 24, "band_gap_eV": 3.59, "band_gap_with_spin_orbit_eV": 3.48, "magnetic_order": "none"}, "repeats": [{"of": "relaxation and ground state", "report": ["VASP relaxed Rb₂ThI₄Cl₂ again in r²SCAN+rVV10, from our DFT code's structure but with its own starting spins, with VASP's own PAW files and energies of the elements. Our DFT code's values are in brackets.", "It has space group C2/m, with a = 13.249 Å (13.223 Å), b = 8.485 Å (8.474 Å), c = 6.551 Å (6.537 Å), β = 98.56° (98.54°), and no atom shifted by more than 0.005 Å within the cell.", "Formation energy: −1.876 eV per atom (−1.877).", "Volume: 40.46 Å³ per atom (40.24).", "Gap in HSE06: 4.05 eV (4.06).", "Gap in r²SCAN+rVV10: 3.60 eV (3.59).", "For the gap, VASP ran HSE06 on a coarse k-mesh. Its gap is corrected by the change in our DFT code's from that mesh to the ground state's, which is under 0.01 eV."], "run_times": {"this_calculation": ["The learned potential PET-OMat, finite-difference Hessian to precondition DFT's relaxation, 2 runs (9 atoms): 8 to 10 s each on 4 vCPUs (AMD EPYC).", "Our DFT code, HSE06 single point with band energies (9 atoms, 9 k-points, bands at 2 k-points): 16 s on 16 vCPUs (Intel Xeon)."]}}], "notes_on_the_results": {"on_the_method": {"known_error": "In our tests on ten ionic halides to which it gave 4 to 6 eV, HSE06 was 1.1 to 2.6 eV narrower than the measured band gap."}}, "run_times": {"this_property": ["Our DFT code, HSE06 single point with band energies, 2 runs (9 atoms): 7 s (18 k-points, bands at 6 k-points) and 25 s (12 k-points, bands at 2 k-points) on 16 vCPUs (AMD EPYC).", "Our DFT code, HSE06+SOC single point with band energies (9 atoms, 12 k-points, bands at 2 k-points): 2.5 min on 16 vCPUs (Intel Xeon).", "Together these used 48 vCPU-minutes."]}}